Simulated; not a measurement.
{"formula": "Rb3HoSb2Te6", "space_group": "C2/m", "property": "refractive index and optical absorption", "method": {"name": "r²SCAN+rVV10 by independent particles, moved to HSE06's gap, without excitons, local fields, phonons or spin–orbit coupling", "program": "our DFT code", "known_error": "We have no test with 4f electrons held in the core, and in our tests on 54 other crystals with direct gaps over 1.2 eV, it missed the refractive index measured below the gap by 3% on average."}, "notes": ["If p, d or f levels of Sb and Te form a band edge, spin–orbit coupling mixes them, which can brighten a weak or forbidden transition, though not one that parity forbids, and can shrink the spread between polarisations. The 4f electrons of Ho are held in the core, so every transition from or to them is missing, and the real crystal can absorb light below these onsets.", "The onsets share the error of HSE06's gap. In our tests on six semiconductors with 4f electrons in the core, HSE06's gap was narrower than the measured one, mostly an edge of absorption, by 0.35 eV on average and by up to 0.6.", "Coordinates of k are in the reciprocal axes of the conventional cell.", "The remaining notes are on the crystal's structure and ground state.", "Ho is calculated as trivalent, with its 4f electrons held in the core, so their moment and levels are left out. Its PAW file is pslibrary's, regenerated with an added f projector that was set by agreement with VASP.", "The gap in r²SCAN+rVV10 is typically 20 to 30% too narrow, by our tests.", "With spin–orbit coupling a gap in r²SCAN+rVV10 is usually too narrow, so it needn't be nearer the real one than the gap without.", "The ground state's values with spin–orbit coupling are our DFT code's without it, plus the changes that VASP finds in r²SCAN, since our DFT code can't add it with our PAW files that hold 4f electrons in the core."], "caution": "Some of these results are doubtful; see the notes after them.", "values": {"refractive_index_at_long_wavelengths": 3.14, "electronic_permittivity": 9.93, "refractive_index_at_589_nm": 5.15, "refractive_index_at_589_nm_by_polarisation": {"perpendicular to the ab plane": 3.44, "along a": 5.88, "along b": 6.12}, "birefringence_at_long_wavelengths": 0.461, "birefringence_at_589_nm": 2.681, "abbe_number": null, "onset_of_direct_absorption_at_1_per_μm_eV": 2.05, "onset_above_band_gap_eV": 0.19, "onset_of_direct_absorption_at_10_per_μm_eV": 2.1, "direct_absorption_at_589_nm_per_μm": 11, "efficiency_of_an_ideal_solar_cell_0.5_μm_thick_by_direct_absorption_percent": 19.5}, "structure": {"cell": {"a": 7.774, "b": 13.464, "c": 8.819, "beta": 107.08}, "sites": [["Rb", "2a", 0, 0, 0], ["Rb", "4g", 0, 0.3325, 0], ["Ho", "2d", 0, 0.5, 0.5], ["Sb", "4h", 0, 0.1666, 0.5], ["Te", "4i", 0.2339, 0, 0.6994], ["Te", "8j", 0.2327, 0.3337, 0.6991]], "relaxed_in": "r²SCAN+rVV10", "starting_structure": "a calculated one from the Alexandria database"}, "ground_state": {"method": "r²SCAN+rVV10", "program": "our DFT code", "energy_above_hull_meV_per_atom": 1, "magnetic_order_without_4f_moments": "none"}, "notes_on_the_results": {"notes": ["Every transition is moved up by 0.24 eV, which makes the least direct gap 1.96 eV, as in HSE06. The band gap in HSE06 is 1.85 eV, and without phonons nothing is absorbed between the two.", "The transition across r²SCAN+rVV10's least direct gap, at the zone-boundary point k = (0, 0, 0.5), is forbidden or nearly so: its Kane energy 2|p|²/m is under 0.01 eV. The first transition at that point whose mean Kane energy is 1 eV or more lies 0.74 eV higher.", "Some polarisation reaches 1 per μm at 2.03 eV, and at 2.12 eV all of them do, a spread of 0.09 eV. The first polarisation lies at 6° from a and the last perpendicular to the ab plane, 85° apart.", "Up to 9 eV, the mean ε₂, smoothed by 0.1 eV, has peaks of 13 at 2.3 eV, 19 at 3.3 eV and 6.5 at 5.8 eV.", "Light of 589 nm lies above the direct gap, so the index there is the real part of a complex one, which we haven't tested and which can change fast with the wavelength. The mean index doesn't rise from 656 nm to 486, where it is 4.02 and 3.91, so it has no Abbe number.", "The mean indices, the absorption, its onsets and the efficiency are from n and k averaged over the three principal polarisations, whose permittivities are the eigenvalues of the complex tensor. The electronic permittivity is the mean of those eigenvalues in the static limit, and so needn't be the mean index squared. At 589 nm the three polarisations have indices of 3.44, 5.88 and 6.12, and coefficients 4πk/λ of 0.70, 16 and 16 per μm. The onsets that are given for single polarisations are for linear ones, which needn't be these. Where the polarisations differ much, a real film or powder can be far from their mean, depending on its grains' size and orientation.", "Sunlight (AM1.5G) offers 18.2 mA/cm² above the band gap of 1.85 eV, of which a film 500 nm thick on a mirror, with no reflection at its front, absorbs 13.7 by direct transitions. With only the radiative loss of a perfect absorber with that gap, a film's efficiency would be 19.5%.", "Spin–orbit coupling, which is left out, narrows the least direct gap by an estimated 0.12 eV, and may move the onsets by as much.", "The remaining notes are on the crystal's structure and ground state.", "The ground state's band edges weren't searched for again with spin–orbit coupling, so its gap with that may be too wide."]}, "run_times": {"this_property": ["Our DFT code, HSE06 single point with band energies (12 atoms, 3×3×3 k-mesh, bands at 8 k-points): 3.7 min on 16 vCPUs (Intel Xeon).", "Our DFT code, r²SCAN+rVV10 single point with independent-particle optics (12 atoms, 45 k-points, 162 bands, k·p interpolation between the k-points): 2.3 min on 4 vCPUs (Intel Xeon).", "Our DFT code, r²SCAN+rVV10 single point with independent-particle optics (12 atoms, 45 k-points, 1 k-point for the optics, 31 empty bands): 58 s on 4 vCPUs (Intel Xeon).", "Together these used 73 vCPU-minutes."]}}